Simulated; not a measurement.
{"formula": "K4GeSe4", "space_group": "P-43n", "property": "point defect", "of": {"defect": "Ge vacancy", "site": ["Ge", "6c", 0.25, 0.5, 0]}, "method": {"name": "HSE06 supercell at one k-point, with the atoms held where r²SCAN+rVV10 left them after a search in PBEsol, and corrected for its size", "program": "VASP 6.6.1, with our DFT code for the band gap and the permittivities, and pydefect 0.10.1 for the correction"}, "notes": ["At a charge of −2 or above, the vacancy's holes can bond the anions around it in many ways. So further starting structures brought those anions together, or moved one towards the empty site. The most promising new structures, if any, were also relaxed in r²SCAN+rVV10, and count where it finds them clearly lower. A still lower one isn't ruled out.", "The remaining notes are on the crystal's structure and ground state.", "The gap in r²SCAN+rVV10 is typically 20 to 30% too narrow, by our tests."], "caution": "Some of these results are doubtful; see the notes after them.", "values": {"host_band_gap_eV": 3.23, "stable_charges": [2, 1, 0, -2], "transition_levels": [{"charges": "+2/+1", "above_valence_band_eV": 0.71, "below_conduction_band_eV": 2.52}, {"charges": "+1/0", "above_valence_band_eV": 1.4, "below_conduction_band_eV": 1.84}, {"charges": "0/-2", "above_valence_band_eV": 2.19, "below_conduction_band_eV": 1.04}]}, "structure": {"cell": {"a": 13.19}, "sites": [["K", "8e", 0.1498, 0.1498, 0.1498], ["K", "24i", 0.089, 0.3507, 0.8677], ["Ge", "2a", 0, 0, 0], ["Ge", "6c", 0.25, 0.5, 0], ["Se", "8e", 0.3969, 0.3969, 0.3969], ["Se", "24i", 0.0984, 0.3472, 0.614]], "relaxed_in": "r²SCAN+rVV10", "starting_structure": "a calculated one from the Materials Project"}, "ground_state": {"method": "r²SCAN+rVV10", "program": "our DFT code", "energy_above_hull_meV_per_atom": 0, "magnetic_order": "none"}, "notes_on_the_results": {"notes": ["Charges from +2 to −4 were calculated, in a supercell of 72 atoms whose images lie 13.2 Å apart. There, at one mean-value k-point, away from Γ, VASP relaxed 41 defect structures with PBEsol, and then, with r²SCAN+rVV10, the best at each charge that the defect held. A relaxation stops, often at its first step in the second functional, once it is predicted to gain under 4 meV more in the first or 8 meV in the second, and that gain is counted. One that runs out of steps may have up to 50 meV left. The size correction (after Kumagai and Oba) uses a static permittivity of 6.6. Of two sites it is on the one that is lowest at a charge of −4, by 0.50 eV in PBEsol. Its other charges were started only there, and on another site its levels may differ.", "VASP then ran HSE06 on seven of the defect's structures and on the perfect cell, with the atoms held. Those are the states that were stable in r²SCAN or might become so, and the hybrid hasn't tested any other charge. The valence-band top is the perfect cell's highest level, moved by r²SCAN's step from its k-point to the true top, and the gap of 3.2 eV is HSE06's by our DFT code.", "As the Fermi level rises through the gap, the defect's charge goes from +2 to +1, then 0, then −2. (+2/+1) lies 0.71 eV above the valence-band top and 2.52 eV below the conduction-band bottom. (+1/0) lies 1.40 eV above the valence-band top and 1.84 eV below the conduction-band bottom. (0/−2) lies 2.19 eV above the valence-band top and 1.04 eV below the conduction-band bottom. It takes more than one electron at once (negative U), and there the charge −1 lies 0.10 eV higher.", "Counting from the valence-band top, the study from r²SCAN+rVV10's energies, in the same gap, has (+2/+1) at 0.48 eV; (+1/0) at 1.30 eV; (0/−2) at 2.13 eV.", "At a charge of −2, its 4 nearest Se (at first 2.36 Å away) move by up to 0.6 Å outwards and 0.2 Å inwards, and two Se have formed a bond of 2.43 Å. At a charge of 0, one Se atom nearby moves 2.7 Å, into the empty site, and then has 3 Se at 2.52 to 2.62 Å and 1 K at 3.04 Å. At a charge of +1, with one unpaired electron and 91% of the atoms' spin on four Se, one Se atom nearby moves 2.4 Å, into the empty site, and then has 3 Se at 2.44 to 2.50 Å. At a charge of +2, one Se atom nearby moves 2.2 Å, into the empty site, and then has 3 Se at 2.35 Å.", "At a charge of 0, +1 and +2 it has in effect become Se on Ge's site beside a vacancy of Se. No barrier to that change was calculated, so a plain vacancy may persist, with other levels. Only the nearest neighbours are listed, so longer bonds may be left out.", "In the study in r²SCAN, the last hole at a charge of +2 is bound hardly more deeply, if at all, than one that traps itself in the perfect crystal, which gains 0.50 eV with its self-interaction avoided. So it may belong or pass to the host, and that charge may not be stable. HSE06 often makes so wide a gap too narrow, by a few tenths of an eV or, in the widest, by over 2 eV, so levels may lie further from one edge or both than is given, and one just inside the true gap may be missed."], "on_the_method": {"known_error": "This sort of defect wasn't checked systematically, but donors' levels deeper than 0.1 eV were 0.3 eV from measured ones on average, and anion vacancies' 0.5 eV."}}, "run_times": {"this_property": ["Our DFT code, r²SCAN single point (72 atoms, 4 k-points): 59 s on 4 vCPUs (Intel Xeon).", "Our DFT code, r²SCAN single point (72 atoms, 3×3×3 k-mesh): 55 s on 16 vCPUs (Intel Xeon).", "Our DFT code, r²SCAN single point with band energies, 4 runs (72 atoms): from 40 s (4 k-points, bands at 7 k-points) to 63 s (4 k-points, bands at 6 k-points) on 16 vCPUs (Intel Xeon), summing to 3.5 min.", "Our DFT code, HSE06 single point with band energies (72 atoms, 4 k-points, bands at 1 k-point): 46 min on 32 vCPUs (Intel Xeon).", "Our DFT code, r²SCAN DFPT Γ-point phonons, permittivity and Born charges with their ground state (72 atoms, 2×2×2 k-mesh, 4×4×4 k-mesh for the field's response in a reduced basis): 2.3 h on 32 vCPUs (Intel Xeon).", "pydefect, finite-size charge corrections, 46 runs: 2 to 4 s each on 4 vCPUs, summing to 2.0 min.", "Its runs, timed or not, include those on the perfect crystal, and the semilocal search for the defect's structures."]}}